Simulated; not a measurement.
{"material": "amorphous Hf₅₀Y₃₁Zr₁₉ oxide", "family": "amorphous high-κ oxides", "design": {"base": "Hf", "second": "Zr", "second_percent": 19, "third": "Y", "third_percent": 31, "fourth": null, "fourth_percent": 0, "nitrogen": 0}, "nominal_atomic_percent": {"Hf": 17.57, "O": 64.85, "Y": 10.9, "Zr": 6.68}, "method": "The learned potential PET-MAD-S 1.6 cooled 6 melts of about 99 atoms (starting temperature 4200 to 4500 K) at 93 to 290 K/ps, with its pressure corrected to DFT's, to 45% of their starting temperature, and then to 300 K in a few ps. r²SCAN+rVV10 then relaxed each glass's atoms and volume at 0 K. Springs kept the hot anions from pairing. So fast a quench leaves more disorder than a real glass has, and the composition may really crystallise or unmix. VASP then calculated the cells in r²SCAN+rVV10 at one k-point, without spin. A cell counts as relaxed if no force is over 0.15 eV/Å. A learned potential proposes how the ions follow a strain or a field, and directions in which it slides are pinned. That can leave one cell's modulus a fifth too high. The moduli are Voigt's averages, an upper bound. Neighbours are counted within 1.32 times the cation's usual distance to its three nearest anions, and their means are over the cations. The mean bond length averages each kind of bond's median. The formation energy is from the elements' crystals and molecules, whose runs had their own cutoff and k-meshes, with no correction. The electrons' responses are plain r²SCAN's. The spectrum is of independent electrons on a finer mesh, with the empty bands raised by HSE06's shift. Tauc's line is fitted where α is 30,000 to 200,000 per cm, and no gap is given where it ends well below the cells' lowest transitions. The index is at 633 nm, from ε∞ in a finite field, with that spectrum's dispersion.", "check_against_measurements": {"summary": "Against measurements on dense films and bulk glasses of oxides and oxynitrides, this method's mean error, and its root-mean-square error in a change, were: density 1% low and 5% (45 cases); Young's modulus 18% low and 21% (29 cases); index 1% high and 3% (34 cases); dielectric constant κ 3% low and 37% (76 cases); Tauc gap 13% low and 23% (31 cases, and 1 with no value). Over amorphous materials of all sorts, they were 1% high and 2% for 50 bond lengths, and 1% high and 13% for 53 coordination numbers. No formation energy or thermal conductivity was compared.", "properties": {"density": {"bar": "met", "least_change_taken_as_resolved": "12%"}, "Young's modulus": {"bar": "missed, with an error in a change of 21% (23% among films), against a bar of 11% and 64% for predicting no change", "least_change_taken_as_resolved": "26%"}, "refractive index": {"bar": "missed, with an error in a change of 4.1% among films, against a bar of 3.5% and 19% for predicting no change", "least_change_taken_as_resolved": "7%"}, "dielectric constant κ": {"bar": "missed, with an error in a change of 37% (45% among films), against a bar of 15% and 90% for predicting no change", "least_change_taken_as_resolved": "57%"}, "Tauc gap": {"bar": "missed, with an error in a change of 23%, against a bar of 9% and 39% for predicting no change", "least_change_taken_as_resolved": "26%"}, "mean bond length": {"bar": "missed, with an error in a change of 2.7% among films, against a bar of 2% and 22% for predicting no change", "least_change_taken_as_resolved": "4%"}, "mean coordination number": {"bar": "missed, with an error in a change of 13% (15% among films), against a bar of 10% and 69% for predicting no change", "least_change_taken_as_resolved": "17%"}}}, "density_g_per_cm3": {"mean": 7.441, "standard_error": 0.112, "cells": 6}, "youngs_modulus_gpa": {"mean": 142.6, "standard_error": 6.395, "cells": 6}, "refractive_index": {"mean": 2.079, "standard_error": 0.02, "cells": 4}, "static_dielectric_constant": {"mean": 21.417, "standard_error": 1.335, "cells": 4}, "tauc_gap_ev": {"mean": 5.388, "standard_error": 0.088, "cells": 4}, "mean_coordination": {"mean": 6.457, "standard_error": 0.076, "cells": 6}, "mean_bond_length_angstrom": {"mean": 2.175, "standard_error": 0.002, "cells": 6}, "formation_energy_ev_per_atom": {"mean": -3.78, "standard_error": 0.01, "cells": 6}, "reuss_lower_bound_on_youngs_modulus_gpa": 120.609, "neighbours": {"Hf": {"O": {"number": 6.221, "median_distance_angstrom": 2.097}}, "O": {"Hf": {"number": 1.685, "median_distance_angstrom": 2.097}, "Y": {"number": 1.167, "median_distance_angstrom": 2.316}, "Zr": {"number": 0.646, "median_distance_angstrom": 2.123}}, "Y": {"O": {"number": 7.0, "median_distance_angstrom": 2.316}}, "Zr": {"O": {"number": 6.2, "median_distance_angstrom": 2.123}}}, "spectrum": {"note": "Near and below the gap it includes the defect states that so fast a quench leaves.", "photon_energy_ev": [4.4, 4.9, 5.4, 5.9, 6.4, 6.9, 7.4, 7.9, 8.4], "epsilon_2": [0.0, 0.0, 0.047, 0.366, 1.3, 2.779, 4.225, 5.114, 5.374]}, "notes_on_the_results": {"remarks": ["1 of the 6 melts showed Bragg peaks at first, and ended amorphous only when cooled again, faster.", "HSE06's highest filled and lowest empty levels at Γ, which may be a defect's, lie 5.09, 5.12, 5.25, 5.24 eV apart in the cells. It puts the six levels on each side of the gap 1.11 eV further apart, on average, than r²SCAN does.", "Tauc's line is fitted to the cells' mean r²SCAN spectrum of independent electrons, raised by that much, where α is 30,000 to 200,000 cm⁻¹. α first reaches 10,000 cm⁻¹ at 5.55 eV and 100,000 cm⁻¹ at 6.20 eV.", "The cells' own indices are 2.063, 2.055, 2.139, 2.059, and those cells' mean density is 7.432 g/cm³."]}, "run_times": ["melt and quench on the learned potential PET-MAD-S 1.6 (with VASP's single points, to correct its pressure), 6 runs (97 to 102 atoms): 7,864 to 12,808 s each on 4 vCPUs (AMD EPYC).", "r²SCAN+rVV10 relaxation in VASP, 6 runs (97 to 102 atoms): 257 to 822 s each on 16 vCPUs (AMD EPYC, Intel Xeon).", "r²SCAN response to a field in VASP, 4 runs (97 to 102 atoms): 1,072 to 2,426 s each on 16 vCPUs (AMD EPYC, Intel Xeon).", "r²SCAN+rVV10 force constants in VASP, 4 runs (97 to 102 atoms): 681 to 901 s each on 16 vCPUs (AMD EPYC, Intel Xeon).", "r²SCAN+rVV10 elastic constants in VASP, 6 runs (97 to 102 atoms): 745 to 1,968 s each on 16 vCPUs (AMD EPYC, Intel Xeon).", "HSE06 levels in VASP, 4 runs (97 to 102 atoms): 352 to 438 s each on 16 vCPUs (AMD EPYC, Intel Xeon).", "r²SCAN optical spectrum in VASP, 4 runs (97 to 102 atoms): 751 to 1,193 s each on 16 vCPUs (AMD EPYC, Intel Xeon)."]}